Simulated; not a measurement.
{"formula": "C15H10N2O2S", "space_group": "Cc", "property": "relaxed structure and formation energy", "method": {"name": "r²SCAN+rVV10", "program": "dft", "known_error": "On molecular and organic crystals with hydrogen in our tests, none with a Hubbard U, it put 14 formation energies 0.1 eV per atom below their measured enthalpies, and made volumes 5% too small, on average. Its competing phases and elements may have used any of our builds. Put on one zero, their energies agreed within 0.13 meV per atom in nine of ten, but about one magnetic run in fifty ended in another state."}, "notes": ["The hull is built from a list of measured and predicted phases of these elements, in the same method. Most of those were relaxed by a learned potential and then loosely by DFT, which in a few left the potential's cell as it was.", "The formation energy leaves out zero-point energy, which matters with so much hydrogen, and in our tests those of compounds rich in N–H bonds lay 0.06 to 0.19 eV per atom below their measured enthalpies.", "The cohesive energy is relative to free atoms, and not to free molecules.", "An organic compound can lie far above the hull and still keep, since its bonds change only over high barriers.", "The groups are judged by their atoms' distances, and leave out bonds to metals.", "A label such as C1 counts that element's sites, in the structure's order.", "The formation energy is relative to graphite, H₂ molecules, O₂ molecules, N₂ molecules and orthorhombic S₈.", "Our list of phases has no other structure of this formula, so none was compared.", "In a crystal of molecules, the gap in r²SCAN+rVV10 was typically 35 to 45% narrower than by G₀W₀ in our tests."], "structure": {"cell": {"a": 10.568, "b": 15.269, "c": 8.41, "beta": 109.67}, "sites": [["C", "4a", 0, -0.0027, 0], ["C", "4a", 0.016, 0.2913, 0.3681], ["C", "4a", 0.0451, 0.2818, 0.5413], ["C", "4a", 0.1817, 0.4092, 0.0791], ["C", "4a", 0.1938, 0.4998, 0.5971], ["C", "4a", 0.2074, 0.0797, 0.6001], ["C", "4a", 0.2707, 0.3535, 0.194], ["C", "4a", 0.2957, 0.4619, 0.7307], ["C", "4a", 0.3194, 0.1215, 0.8604], ["C", "4a", 0.3509, 0.1318, 0.0343], ["C", "4a", 0.3715, 0.3918, 0.3275], ["C", "4a", 0.3836, 0.482, 0.345], ["C", "4a", 0.403, 0.1601, 0.7792], ["C", "4a", 0.4636, 0.1802, 0.1231], ["C", "4a", 0.4786, 0.3513, 0.4684], ["H", "4a", 0.0777, 0.2609, 0.3038], ["H", "4a", 0.1014, 0.3817, 0.9744], ["H", "4a", 0.131, 0.0239, 0.3671], ["H", "4a", 0.1322, 0.2441, 0.6138], ["H", "4a", 0.1226, 0.458, 0.5056], ["H", "4a", 0.2609, 0.2831, 0.1798], ["H", "4a", 0.2861, 0.1035, 0.0968], ["H", "4a", 0.3052, 0.3913, 0.7448], ["H", "4a", 0.4721, 0.461, 0.0948], ["H", "4a", 0.4868, 0.191, 0.2571], ["O", "4a", 0.0464, 0.0838, 0.0736], ["O", "4a", 0.5099, 0.2754, 0.498], ["N", "4a", 0.1057, 0.0475, 0.4661], ["N", "4a", 0.21, 0.0757, 0.756], ["S", "4a", 0.3381, 0.1373, 0.5633]], "relaxed_in": "r²SCAN+rVV10", "before_relaxation": {"source": "a measured one from the Crystallography Open Database", "space_group": "Cc", "cell": {"a": 10.799, "b": 15.768, "c": 8.591, "beta": 112.3}, "sites": [["C", "4a", 0, 0.0006, 0], ["C", "4a", 0.0083, 0.2912, 0.3733], ["C", "4a", 0.0384, 0.279, 0.5417], ["C", "4a", 0.1733, 0.4153, 0.0739], ["C", "4a", 0.1903, 0.4979, 0.5926], ["C", "4a", 0.2046, 0.077, 0.6075], ["C", "4a", 0.26, 0.3605, 0.1884], ["C", "4a", 0.2946, 0.4635, 0.7275], ["C", "4a", 0.3182, 0.1234, 0.8638], ["C", "4a", 0.3509, 0.1363, 0.0337], ["C", "4a", 0.3639, 0.3954, 0.3248], ["C", "4a", 0.3817, 0.4814, 0.3431], ["C", "4a", 0.3968, 0.1598, 0.7853], ["C", "4a", 0.4612, 0.1852, 0.122], ["C", "4a", 0.4691, 0.3537, 0.4669], ["H", "4a", 0.0606, 0.2675, 0.32], ["H", "4a", 0.1022, 0.3936, 0.9826], ["H", "4a", 0.1058, 0.0448, 0.3733], ["H", "4a", 0.1122, 0.246, 0.6034], ["H", "4a", 0.1307, 0.462, 0.5133], ["H", "4a", 0.2495, 0.3021, 0.175], ["H", "4a", 0.2993, 0.1124, 0.0878], ["H", "4a", 0.306, 0.4051, 0.7401], ["H", "4a", 0.4719, 0.4671, 0.077], ["H", "4a", 0.484, 0.1943, 0.2365], ["O", "4a", 0.0434, 0.0851, 0.0722], ["O", "4a", 0.4933, 0.2798, 0.498], ["N", "4a", 0.1046, 0.0415, 0.4726], ["N", "4a", 0.2095, 0.0755, 0.7588], ["S", "4a", 0.3315, 0.133, 0.5715]]}}, "values": {"formation_energy_eV_per_atom": -0.105, "energy_above_hull_meV_per_atom": 220, "cohesive_energy_eV_per_atom": 5.35, "band_gap_eV": 3.02, "gap_is_direct": false, "least_direct_gap_eV": 3.06, "density_g_per_cm3": 1.47, "volume_Å3_per_atom": 10.65, "magnetic_order": "none", "covalent_groups_of_non_metals_per_formula_unit": {"C15H10N2O2S": 1}, "dimensions_of_bonding": 0, "is_polar": true, "nearest_neighbours_Å": {"H–N": 1.02, "C–H": 1.08, "C–O": 1.21, "C–N": 1.3, "C–C": 1.38, "C–S": 1.75}, "neighbours": {"C1": "1 H at 1.09 Å, 1 N at 1.42 Å, 1 O at 1.47 Å and 1 C at 1.49 Å", "C2, C3, C4, C5, C7, C8, C10 and C14": "1 H at 1.08 to 1.09 Å and 2 C at 1.38 to 1.40 Å (C–C–C 117 to 121°)", "C6": "2 N at 1.30 and 1.36 Å (124° apart) and 1 S at 1.75 Å", "C9": "1 N at 1.38 Å and 2 C at 1.40 and 1.41 Å", "C11 and C12": "3 C at 1.38 to 1.49 Å", "C13": "2 C at 1.39 and 1.41 Å (122° apart) and 1 S at 1.75 Å", "C15": "2 O at 1.21 and 1.36 Å and 1 C at 1.47 Å", "H1, H2, H4, H5, H6, H7, H8, H9 and H10": "1 C at 1.08 to 1.09 Å", "H3": "1 N at 1.02 Å, facing 1 N at 2.10 Å (N–H···N 151°)", "O1": "2 C at 1.36 and 1.47 Å (111° apart)", "O2": "1 C at 1.21 Å", "N1": "1 H at 1.02 Å and 2 C at 1.36 and 1.42 Å (C–N–C 118°)", "N2": "2 C at 1.30 and 1.38 Å (110° apart)", "S": "2 C at 1.75 Å (88° apart)"}, "lowest_mixture_of_other_formulas": [{"formula": "C", "share_of_atoms": 0.489}, {"formula": "(NH4)2S", "space_group": "Fm-3m", "share_of_atoms": 0.214, "formation_energy_eV_per_atom": -0.377, "structure_is_from": "OQMD"}, {"formula": "(NH4)2CO3·H2O", "space_group": "Pnma", "share_of_atoms": 0.189, "formation_energy_eV_per_atom": -0.855, "structure_is_from": "OQMD"}, {"formula": "H2O", "space_group": "R-3", "share_of_atoms": 0.067, "formation_energy_eV_per_atom": -1.067, "structure_is_from": "the Materials Project"}, {"formula": "(NH4)2S5", "space_group": "P2_1/c", "share_of_atoms": 0.042, "formation_energy_eV_per_atom": -0.3, "structure_is_from": "the Materials Project"}], "energy_above_that_mixture_meV_per_atom": 220}, "measured": ["Measured at an unlisted temperature: a = 10.799 Å, b = 15.768 Å, c = 8.591 Å and β = 112.30° (Xing et al., Zeitschrift für Kristallographie - New Crystal Structures, 2019; COD 8105606). The relaxed volume is 5.6% smaller. In the measured cell, the relaxed fractional coordinates put every atom but H within 0.15 Å of its measured place, and every H within 0.41 Å. A measured place of H is often rough, above all where it was found with X-rays, which hardly see H and put it too near the atom that it is bonded to."], "notes_on_the_results": {"notes": ["DFT reaches this structure both by itself and after a learned potential has taken the relaxation's first steps. No distortion of lower symmetry was looked for, except any that an order of spins or orbitals brings, so the crystal may be unstable against one.", "Its volume ends 6% smaller than in the measured structure from which it began. The calculation leaves out thermal and zero-point expansion.", "The strongest bonds, judged by their lengths, form separate C₁₅H₁₀O₂N₂S groups, and the shortest contact between those is H–N at 2.10 Å. Between atoms other than H it is O–S at 2.95 Å.", "No moments survive from a start with parallel spins.", "The band gap is indirect, from the zone-boundary point k = (0, 1, 0) to Γ. The least direct gap lies at a point near k = (0, 0.5, 0). Here k is in the reciprocal axes of the conventional cell."]}, "run_times": {"relaxation_and_ground_state": ["The learned potential PET-MAD, first guess at the structure, which DFT may not use (60 atoms): 55 s on 4 vCPUs (AMD EPYC).", "r²SCAN+rVV10 single point, 2 runs (60 atoms, spin-polarised): 21 s (18 k-points) and 21 s (20 k-points) on 16 vCPUs (AMD EPYC).", "r²SCAN+rVV10 relaxation, 4 runs (60 atoms): from 14 s (18 k-points, 2 steps) to 52 s (18 k-points, 16 steps) on 16 vCPUs (AMD EPYC), summing to 2.2 min.", "r²SCAN+rVV10 single point with band energies, 2 runs (60 atoms, 18 k-points): 21 s (bands at 20 k-points) and 32 s (bands at 44 k-points) on 16 vCPUs (AMD EPYC).", "Together these used 64 vCPU-minutes."]}}